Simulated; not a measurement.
{"formula": "SmCu4Al8", "space_group": "I4/mmm", "property": "orbital make-up of the electronic states", "method": {"name": "r²SCAN, with Löwdin's projections of the states", "program": "our DFT code", "known_error": "In our tests on 61 crystals, our DFT code and VASP agreed within 0.05 eV on a centre and 1 point on a share nine times in ten, but another choice of orbitals often changes a share by 10 to 60% of itself, and typically moves a centre by 0.1 eV, or by 0.3 for an early metal's d and 0.7 for a metal's p."}, "notes": ["Our DFT code projects the states on free atoms' orbitals, made orthogonal by Löwdin's method, and our own script averages over energy, so counts and shares are approximate.", "A shell's centre is the mean energy of the middle 80% of its filled states, over all its element's atoms, and its marks are the means around their 10% and 90% points. Its count includes its share of the bonds, so a formally empty shell has one too.", "Energies are from the Fermi level, and states are counted down to −12 eV, or −17 for Sm 5d and Al 3p. A shell may have gaps between its marks, so its centre is a mean and needn't be a level. Weight in a distant band can pull a mark far out, and the centre too.", "Densities of states are of both spins, and are converged to about 5%, except beside narrow peaks and in dips. Those at the Fermi level are averaged over about 0.1 eV, so beside a steep edge they take in its tail.", "The rest of the states lies in shells that aren't named, such as most elements' outer s, or in no orbital, as between the atoms. Most metals' empty p shells aren't projected on, so their neighbours' counts and shares take in part of that weight.", "The d shell of Sm is wide enough to take in part of the neighbours' states, so its weight in the filled states and at the Fermi level can be too high.", "The remaining notes are on the crystal's structure and ground state.", "Sm is calculated as trivalent, with its 4f electrons held in the core, so their moment and levels are left out. Its PAW file is pslibrary's, regenerated with an added f projector that was set by agreement with VASP."], "structure": {"cell": {"a": 8.767, "c": 5.112}, "sites": [["Sm", "2a", 0, 0, 0], ["Cu", "8f", 0.25, 0.25, 0.25], ["Al", "8i", 0.3488, 0, 0], ["Al", "8j", 0.2795, 0.5, 0]], "relaxed_in": "r²SCAN", "starting_structure": "a calculated one from the Materials Project"}, "values": {"filled_shells": {"Sm 5d": {"electrons_per_atom": 2.7, "centre_eV": -2.85, "lower_mark_eV": -6.8, "upper_mark_eV": -0.6}, "Cu 3d": {"electrons_per_atom": 9.7, "centre_eV": -4.36, "lower_mark_eV": -5.4, "upper_mark_eV": -3.2}, "Al 3p": {"electrons_per_atom": 2.3, "centre_eV": -4.38, "lower_mark_eV": -8.6, "upper_mark_eV": -1.2}}, "states_at_the_fermi_level_per_eV_per_atom": 0.24, "mean_states_per_eV_per_atom_in_ranges_from_the_fermi_level": {"−1.5 to 0 eV": 0.24, "−0.3 to 0 eV": 0.22, "0 to 0.3 eV": 0.24, "0 to 1.5 eV": 0.4}, "shares_at_the_fermi_level_percent": {"Al 3p": 44, "Sm 5d": 18, "Cu 3d": 8, "the rest": 30}, "states_at_the_fermi_level_per_eV_per_atom_of_its_element": {"Sm 5d": 0.58, "Cu 3d": 0.064, "Al 3p": 0.17}}, "ground_state": {"method": "r²SCAN", "program": "our DFT code", "energy_above_hull_meV_per_atom": 0, "magnetic_order_without_4f_moments": "none"}, "notes_on_the_results": {"notes": ["Within 1.5 eV of the Fermi level the density of states, per eV and atom and averaged over about 0.1 eV, is highest (0.48) at +1.45 eV. Within 1.5 eV of the Fermi level it is lowest (0.20) at −0.20 eV."]}, "run_times": {"this_property": ["Our DFT code, r²SCAN single point with density of states (13 atoms, 8×8×8 k-mesh, 15×15×15 k-mesh for the density of states): 25 s on 16 vCPUs (AMD EPYC)."]}}